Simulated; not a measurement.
{"formula": "TiRuIrIn", "space_group": "F-43m", "property": "orbital make-up of the electronic states", "method": {"name": "r²SCAN, with Löwdin's projections of the states", "program": "our DFT code", "known_error": "In our tests on 61 crystals, our DFT code and VASP agreed within 0.05 eV on a centre and 1 point on a share nine times in ten, but another choice of orbitals often changes a share by 10 to 60% of itself, and typically moves a centre by 0.1 eV, or by 0.3 for an early metal's d and 0.7 for a metal's p."}, "notes": ["Our DFT code projects the states on free atoms' orbitals, made orthogonal by Löwdin's method, and our own script averages over energy, so counts and shares are approximate.", "A shell's centre is the mean energy of the middle 80% of its filled states, over all its element's atoms, and its marks are the means around their 10% and 90% points. Its count includes its share of the bonds, so a formally empty shell has one too.", "Energies are from the Fermi level, and states are counted down to −12 eV, or −17 for Ti 3d, In 5s and In 5p. A shell may have gaps between its marks, so its centre is a mean and needn't be a level. Weight in a distant band can pull a mark far out, and the centre too.", "Densities of states are of both spins, and are converged to about 5%, except beside narrow peaks and in dips. Those at the Fermi level are averaged over about 0.1 eV, so beside a steep edge they take in its tail.", "The rest of the states lies in shells that aren't named, such as most elements' outer s, or in no orbital, as between the atoms. Most metals' empty p shells aren't projected on, so their neighbours' counts and shares take in part of that weight.", "These states are calculated without spin–orbit coupling, which would split In 5p and Ir 5d."], "caution": "The crystal's structure or ground state is in some doubt; see the notes after the results.", "structure": {"cell": {"a": 6.279}, "sites": [["Ti", "4a", 0, 0, 0], ["Ru", "4c", 0.25, 0.25, 0.25], ["Ir", "4d", 0.75, 0.75, 0.75], ["In", "4b", 0.5, 0.5, 0.5]], "relaxed_in": "r²SCAN", "starting_structure": "a calculated one from the Alexandria database"}, "values": {"filled_shells": {"Ti 3d": {"electrons_per_atom": 2.7, "centre_eV": -3.08, "lower_mark_eV": -5.5, "upper_mark_eV": -1.4}, "Ru 4d": {"electrons_per_atom": 7.5, "centre_eV": -2.8, "lower_mark_eV": -5.0, "upper_mark_eV": -1.5}, "Ir 5d": {"electrons_per_atom": 8.0, "centre_eV": -3.65, "lower_mark_eV": -5.3, "upper_mark_eV": -1.9}, "In 5s": {"electrons_per_atom": 1.1, "centre_eV": -7.47, "lower_mark_eV": -9.2, "upper_mark_eV": -2.6}, "In 5p": {"electrons_per_atom": 2.3, "centre_eV": -4.32, "lower_mark_eV": -6.6, "upper_mark_eV": -1.6}}, "states_at_the_fermi_level_per_eV_per_atom": 0.062, "mean_states_per_eV_per_atom_in_ranges_from_the_fermi_level": {"−1.5 to 0 eV": 0.28, "−0.3 to 0 eV": 0.027, "0 to 0.3 eV": 0.39, "0 to 1.5 eV": 1.27}, "shares_at_the_fermi_level_percent": {"Ru 4d": 49, "Ir 5d": 35, "Ti 3d": 11, "In 5p": 3, "the rest": 1}, "states_at_the_fermi_level_per_eV_per_atom_of_its_element": {"Ti 3d": 0.027, "Ru 4d": 0.12, "Ir 5d": 0.088, "In 5s": 0.0, "In 5p": 0.008}}, "ground_state": {"method": "r²SCAN", "program": "our DFT code", "energy_above_hull_meV_per_atom": 0, "magnetic_order": "none"}, "notes_on_the_results": {"notes": ["Within 1.5 eV of the Fermi level the density of states, per eV and atom and averaged over about 0.1 eV, is highest (1.82) at +1.45 eV. Within 1.5 eV of the Fermi level it is lowest (0.025) at −0.15 eV.", "The remaining notes are on the crystal's structure and ground state.", "The ground state's bands, in r²SCAN, touch or overlap only slightly, and that functional can close a real gap."]}, "run_times": {"this_property": ["Our DFT code, r²SCAN single point with density of states (4 atoms, 10×10×10 k-mesh, 18×18×18 k-mesh for the density of states): 18 s on 4 vCPUs (AMD EPYC)."]}}